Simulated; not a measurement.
{"what": "the F 1s, Si 2p, Hf 4f and O 1s XPS lines at a defect", "defect": "a vacancy of O", "passivant": "F", "place": "0.3 Å into the amorphous HfO₂ from interface 1, amorphous HfO₂ under amorphous SiO₂", "stack": "amorphous HfO₂ on amorphous SiO₂", "series": ["XPS lines: the passivants of one O vacancy (at O71, a vacancy of O) in a stack of amorphous HfO₂ on amorphous SiO₂, by the passivant"], "model": "The clean cell has 225 atoms and is 11.0 × 11.0 Å in the plane. It repeats 12 Å of amorphous HfO₂ and 12 Å of amorphous SiO₂, with no vacuum. The periodic stack has 12 Å of amorphous HfO₂ and 12 Å of amorphous SiO₂, with two abrupt interfaces and no hydrogen. Both glasses were melted and quenched together, with walls to keep their cations from mixing, on the learned potential NEP89, and then annealed on the learned potential PET-MAD, while a restraint kept the layers from polarising along the normal. This one was chosen from 12 that r²SCAN relaxed, by their energies, gaps, built-in fields and odd coordinations. r²SCAN aged it by keeping whichever of 441 local disturbances lowered it, and relaxed its atoms and its period at a fixed area. It is one model of many possible local structures.", "method": "XPS binding energies by ΔSCF in VASP 6.6.1, with plane waves to 420 eV and PAW potentials, in the screened hybrid HSE06, the meta-GGA r²SCAN and the GGA PBEsol, each self-consistent. A binding energy is the total energy with one core electron taken from one atom, less the ground state's, with the atoms held. The valence electrons relax about the hole. The hole is spherical and has no spin, and the other core electrons are frozen, so there are no multiplets, spin–orbit splittings, satellites or widths. The structures were relaxed beforehand in our DFT code's HSE06. The runs have the one k-point (¼, ¼, ¼). The electron leaves the cell, and the hole's periodic images are removed by this study's own solution of Komsa and Pasquarello's model, with the layers' calculated optical permittivities. That leaves a lone hole at its nearest interface, with the thick layer on each side going on for ever, and with any layer of under 8.5 Å between them as it is. No layer has free carriers. The defect has the lowest form that a search found near its site, from starts that were built by rule or proposed by learned potentials. It's named as it was built, and its bonds show what it became. Only a few of the added and near atoms have a hole. Most near ones were picked for a bond to an added atom or for the largest change of their potential in our DFT code, so they aren't typical. Each charge has the spin that a search for lower electronic states found in our DFT code, and keeps it with the hole. Of the charges that stayed at the defect, those given are up to three that HSE06 has lowest as the Fermi level crosses the gap of amorphous HfO₂, with the one at its top, and the neutral one of a bare O vacancy. None under −4 was tried, and those over +4 only for some impurities and added protons. The defect's own images are removed by that model too, with static permittivities, and its cell is lined up with the clean stack at the far atoms. The PAW files are F, Hf_sv_GW, O and Si_GW. VASP's warning from BRMIX comes once, as a charged cell's run starts from neutral atoms' densities, and is harmless there. Where mixing didn't settle, a run went on by direct minimisation, and any error from FEXCP is that first try's.", "known_errors": "Against measurements, this study's HSE06 values (r²SCAN's at metals) were off on average by 0.32 eV (28.4%) in 55 shifts of atoms at interfaces or defects (with the right sign in 50 of the 51 of 0.3 eV or more), 0.33 eV (12.1%) in 16 shifts between layers (with the right sign in 16 of the 16 of 0.3 eV or more) and 0.42 eV (42% of a typical shift of 1 eV) in 38 lines counted from another element's or from a metal's Fermi level. Our marks are 25% with nine right signs in ten for each of the first two groups, and 0.5 eV for the third. By those, the first misses. Without GeO₂'s values, whose miss led us to change Ge's PAW file, the first group was 0.29 eV (26.6%) off, and the first misses. 49 more measured values have no calculated one. A measured peak's assignment to a bonding is itself often inferred, and some were measured on another shell, as Ga's and Ge's 3d. Of the shifts in the first two groups, Si's 36 were 0.20 eV (10.8%) off; O's 12 were 0.50 eV (32.1%) off. As a test of the frozen core, HSE06's shifts between gas molecules were set against all-electron ΔSCF in PySCF: F 1s was, on average over 9 shifts, 0.05 eV (3%) off, mostly too large; Si 2p was, on average over 5 shifts, 0.26 eV (12%) too large; Hf 4f was, on average over 3 shifts, 0.29 eV (21%) too large; O 1s was, on average over 15 shifts, 0.02 eV (1%) off. In r²SCAN, a cell of twice the area moved six shifts in three clean stacks by up to 0.04 eV (4% of a shift of 1 eV), and a 4 × 4 mesh of k-points by up to 0.01. A shift between two layers includes this model's interface dipole. Its error can only be judged from the band offsets, which have the functional's own error too. In our DFT code's HSE06 its barrier for holes from amorphous HfO₂ into amorphous SiO₂, as a mean over its interfaces, is 0.37 eV (36%) under the median of 2 laboratories' measurements. Over this study's defects the size checks average 0.02, 0.03 and 0.07 eV at charges 0, ±1 and ±2 (about 9, 3 and 6% of the initial-state changes), though far-reaching forms have none. At ±3 and ±4, where few have one, the correction for the defect's images averages 0.4 eV (25%). No higher charge has one, so those are the least sure. ", "notes": ["With the defect in charge −1, O83 lies 1.4 Å from its own site in the clean stack; F226 lies 1.5 Å from the site of O71, on which it was put; 11 bonds beyond the defect's own atoms have formed or broken, so the changes include a rearrangement of the stack."], "conventions": "A shift is positive where the binding energy is higher, and counts from a layer's mean line in the clean stack: Si 2p from that of the amorphous SiO₂ and Hf 4f and O 1s from that of the amorphous HfO₂. A mean line is that of the layer's regular inner atoms, with their mean initial state and the mean screening of up to three of them. A shift's initial-state part is that of the core's Kohn–Sham level in the ground state, and its final-state part is the rest, which comes from how the hole is screened. Each binding energy is calculated as a difference from the same line in a gas, and put on an absolute scale by the measured F 1s at 694.23 eV in HF (as given in Huang, J. Chem. Theory Comput., 20, 7990, 2024), Si 2p at 107.3 eV in SiH₄ (as given in Ozaki, arXiv:1607.05544, 2016) and O 1s at 539.9 eV in H₂O (as given in Huang, J. Chem. Theory Comput., 20, 7990, 2024). A shift uses no measured value. The valence edge of amorphous HfO₂ is its bulk's, at the layer's middle in the clean stack, in each functional's own bands, and a crystal's includes spin–orbit coupling. Its distance from this cell's last filled level is our DFT code's, with r²SCAN's for PBEsol. A measurement from the Fermi level is higher by that level's height over the edge. An IAO charge is an atom's charge in our DFT code's intrinsic atomic orbitals, in HSE06, without the hole. Atoms keep their numbers in the clean stack. A depth counts from the plane that divides two layers, which an interface's own atoms can lie on either side of. Interface 1 is amorphous HfO₂ under amorphous SiO₂. Interface 2 is amorphous HfO₂ over amorphous SiO₂. Added atoms follow the last. A change is an atom's binding energy with the defect, less its own in the clean stack. Places in Å count from the defect's centre, with z across the layers.", "mean_lines_of_the_clean_stack": [{"line": "Hf 4f", "layer": "amorphous HfO₂", "inner_atoms": 22, "of_which_a_hole_counts_in_the_mean": 3, "shift_eV": "the zero", "Hf 4f binding energy from the valence edge of amorphous HfO₂, less that of gaseous HfF₄ from the vacuum, eV": {"HSE06": -11.5, "r²SCAN": -10.71, "PBEsol": -10.43}, "standard_deviation_of_their_initial_state_shifts_in_PBEsol_eV": 0.26, "slope_of_the_layer's_initial_state_shifts_along_z_in_PBEsol_eV_per_nm": -0.24, "part of the line that is screening by the other layers, in the continuum model, eV": 0.05}, {"line": "O 1s", "layer": "amorphous HfO₂", "inner_atoms": 38, "of_which_a_hole_counts_in_the_mean": 3, "shift_eV": "the zero", "O 1s binding energy from the valence edge of amorphous HfO₂, eV": {"HSE06": 527.54, "r²SCAN": 528.27, "PBEsol": 528.68}, "standard_deviation_of_their_initial_state_shifts_in_PBEsol_eV": 0.28, "slope_of_the_layer's_initial_state_shifts_along_z_in_PBEsol_eV_per_nm": -0.24, "part of the line that is screening by the other layers, in the continuum model, eV": 0.06}, {"line": "Si 2p", "layer": "amorphous SiO₂", "inner_atoms": 16, "of_which_a_hole_counts_in_the_mean": 3, "shift_eV": "the zero", "Si 2p binding energy from the valence edge of amorphous HfO₂, eV": {"HSE06": 100.16, "r²SCAN": 100.88, "PBEsol": 100.97}, "standard_deviation_of_their_initial_state_shifts_in_PBEsol_eV": 0.2, "slope_of_the_layer's_initial_state_shifts_along_z_in_PBEsol_eV_per_nm": -0.17, "part of the line that is screening by the other layers, in the continuum model, eV": -0.11}, {"line": "O 1s", "layer": "amorphous SiO₂", "inner_atoms": 34, "of_which_a_hole_counts_in_the_mean": 3, "shift_eV": {"HSE06": 1.75, "r²SCAN": 1.81, "PBEsol": 1.71}, "O 1s binding energy from the valence edge of amorphous HfO₂, eV": {"HSE06": 529.28, "r²SCAN": 530.08, "PBEsol": 530.39}, "standard_deviation_of_their_initial_state_shifts_in_PBEsol_eV": 0.18, "slope_of_the_layer's_initial_state_shifts_along_z_in_PBEsol_eV_per_nm": -0.17, "part of the line that is screening by the other layers, in the continuum model, eV": -0.1}], "the_same_atoms_in_the_clean_stack": [{"atom": "Si131", "place": "1.1 Å into the amorphous SiO₂ from interface 1", "bonds_angstrom": {"O71": 1.591, "O61": 1.61, "O76": 1.623, "O83": 1.652}, "iao_charge": 1.78, "Si 2p shift, eV": {"HSE06": -0.31, "r²SCAN": -0.33, "PBEsol": -0.34}, "parts_of_PBEsol's_shift_eV": {"initial_state": -0.08, "final_state": -0.26}}, {"atom": "Hf19", "place": "1.3 Å into the amorphous HfO₂ from interface 1", "bonds_angstrom": {"O209": 1.944, "O71": 2.035, "O43": 2.086, "O47": 2.101, "O100": 2.106, "O198": 2.217}, "iao_charge": 1.55, "Hf 4f shift, eV": {"HSE06": -0.2, "r²SCAN": -0.18, "PBEsol": -0.2}, "parts_of_PBEsol's_shift_eV": {"initial_state": -0.38, "final_state": 0.18}}, {"atom": "O83", "place": "0.7 Å into the amorphous SiO₂ from interface 1", "bonds_angstrom": {"Si131": 1.652, "Si134": 1.665, "Hf23": 2.308}, "bond_angles_degrees": [114, 120, 126], "iao_charge": -0.89, "O 1s shift, eV": {"HSE06": 2.29, "r²SCAN": 2.32, "PBEsol": 2.18}, "parts_of_PBEsol's_shift_eV": {"initial_state": 0.95, "final_state": 1.23}}], "with_the_defect": [{"charge": "+1", "net_spin_moment_mu_B": 0, "Fermi levels at which our DFT code's HSE06 has it lowest of the charges that stayed at the defect, in eV over the valence edge of amorphous HfO₂ where that layer comes nearest, in a gap of 5.55 eV": [0.0, 3.69], "place": "0.1 Å into the amorphous HfO₂ from interface 1", "new_bonds_angstrom": {"Hf19–F226": 2.33, "Si131–F226": 1.63}, "atoms_with_a_hole": [{"atom": "F226", "which": "added", "place": "0.1 Å into the amorphous HfO₂ from interface 1", "bonds_angstrom": {"Si131": 1.629, "Hf19": 2.333}, "bond_angles_degrees": [125], "iao_charge": -0.49, "F 1s binding energy from the valence edge of amorphous HfO₂, eV": {"HSE06": 685.33, "r²SCAN": 686.12, "PBEsol": 686.18}}, {"atom": "Si131", "which": "bonded to the added F", "place": "1.4 Å into the amorphous SiO₂ from interface 1", "bonds_angstrom": {"O61": 1.581, "O76": 1.591, "O83": 1.618, "F226": 1.629}, "iao_charge": 1.86, "Si 2p shift, eV": {"HSE06": 1.37, "r²SCAN": 1.32, "PBEsol": 1.22}, "parts_of_PBEsol's_shift_eV": {"initial_state": 1.27, "final_state": -0.05}, "change_eV": {"HSE06": 1.68, "r²SCAN": 1.65, "PBEsol": 1.56}, "parts_of_PBEsol's_change_eV": {"initial_state": 1.35, "final_state": 0.21}}, {"atom": "Hf19", "which": "bonded to the added F", "place": "1.4 Å into the amorphous HfO₂ from interface 1", "bonds_angstrom": {"O209": 1.935, "O43": 1.966, "O100": 2.032, "O47": 2.078, "O198": 2.185, "F226": 2.333}, "iao_charge": 1.56, "Hf 4f shift, eV": {"HSE06": 0.34, "r²SCAN": 0.33, "PBEsol": 0.29}, "parts_of_PBEsol's_shift_eV": {"initial_state": 0.11, "final_state": 0.18}, "change_eV": {"HSE06": 0.54, "r²SCAN": 0.51, "PBEsol": 0.49}, "parts_of_PBEsol's_change_eV": {"initial_state": 0.49, "final_state": 0.0}}, {"atom": "O83", "which": "2.5 Å from the defect's centre", "place": "0.8 Å into the amorphous SiO₂ from interface 1", "bonds_angstrom": {"Si131": 1.618, "Si134": 1.69, "Hf23": 2.405}, "bond_angles_degrees": [112, 115, 133], "iao_charge": -0.89, "O 1s shift, eV": {"HSE06": 3.04, "r²SCAN": 3.05, "PBEsol": 2.85}, "parts_of_PBEsol's_shift_eV": {"initial_state": 1.55, "final_state": 1.3}, "change_eV": {"HSE06": 0.75, "r²SCAN": 0.73, "PBEsol": 0.68}, "parts_of_PBEsol's_change_eV": {"initial_state": 0.6, "final_state": 0.08}}], "near_atoms_angstrom": {"F226": [0.0, 0.0, 0.0], "Si131": [-0.61, 0.52, 1.42], "Hf19": [1.54, 1.16, -1.31], "O83": [-1.68, 1.6, 0.88], "O61": [-1.25, -0.73, 2.13], "O76": [0.51, 1.24, 2.29], "O209": [2.28, 1.27, 0.47], "O100": [0.74, -0.14, -2.65], "O47": [0.12, 2.66, -1.5], "Si148": [2.11, 1.0, 2.04], "O193": [-1.99, 0.97, -2.31], "O177": [0.86, -2.9, -1.27], "O88": [0.67, -2.44, 2.11], "O91": [-2.06, -2.0, -1.99], "Hf8": [-1.19, -0.59, -3.26], "O48": [2.44, -0.47, 2.53], "O198": [3.15, -0.27, -1.67]}, "PBEsol's initial-state changes of the near atoms' lines, with no hole, eV": {"Si131 2p": 1.35, "Hf19 4f": 0.49, "O83 1s": 0.6, "O61 1s": 0.73, "O76 1s": 0.85, "O209 1s": 0.49, "O100 1s": 0.3, "O47 1s": 0.34, "Si148 2p": 0.51, "O193 1s": 0.2, "O177 1s": 0.17, "O88 1s": 0.34, "O91 1s": 0.16, "Hf8 4f": 0.07, "O48 1s": 0.38, "O198 1s": 0.19}}, {"charge": "−1", "net_spin_moment_mu_B": 0, "Fermi levels at which our DFT code's HSE06 has it lowest of the charges that stayed at the defect, in eV over the valence edge of amorphous HfO₂ where that layer comes nearest, in a gap of 5.55 eV": [3.7, 5.55], "place": "1.6 Å into the amorphous HfO₂ from interface 1", "new_bonds_angstrom": {"Hf8–F226": 2.2, "Hf9–O100": 2.1, "Hf14–O50": 2.27, "Hf19–O83": 2.2, "Hf19–F226": 2.09, "Hf25–F226": 2.6, "Hf39–O105": 2.39, "Si131–Si134": 2.27}, "broken_bonds_angstrom": {"Hf9–O204": 3.16, "Hf11–O69": 3.27, "Hf20–O50": 3.13, "Hf28–O89": 3.1, "Hf35–O43": 3.13, "O83–Si134": 3.21}, "atoms_with_a_hole": [{"atom": "F226", "which": "added", "place": "1.6 Å into the amorphous HfO₂ from interface 1", "bonds_angstrom": {"Hf19": 2.088, "Hf8": 2.196, "Hf25": 2.604}, "bond_angles_degrees": [88, 95, 108], "iao_charge": -0.48, "F 1s binding energy from the valence edge of amorphous HfO₂, eV": {"HSE06": 682.13, "r²SCAN": 682.96, "PBEsol": 683.21}}, {"atom": "Si131", "which": "3.6 Å from the defect's centre", "place": "1.4 Å into the amorphous SiO₂ from interface 1", "bonds_angstrom": {"O83": 1.62, "O76": 1.636, "O61": 1.643, "Si134": 2.268}, "iao_charge": 1.34, "Si 2p shift, eV": {"HSE06": -1.54, "r²SCAN": -1.59, "PBEsol": -1.47}, "parts_of_PBEsol's_shift_eV": {"initial_state": -0.91, "final_state": -0.56}, "change_eV": {"HSE06": -1.23, "r²SCAN": -1.26, "PBEsol": -1.13}, "parts_of_PBEsol's_change_eV": {"initial_state": -0.83, "final_state": -0.3}}, {"atom": "Hf19", "which": "bonded to the added F", "place": "1.4 Å into the amorphous HfO₂ from interface 1", "bonds_angstrom": {"O209": 1.945, "O43": 2.057, "F226": 2.088, "O47": 2.095, "O83": 2.204, "O198": 2.229, "O100": 2.359}, "iao_charge": 1.58, "Hf 4f shift, eV": {"HSE06": -0.18, "r²SCAN": -0.16, "PBEsol": -0.15}, "parts_of_PBEsol's_shift_eV": {"initial_state": -0.31, "final_state": 0.16}, "change_eV": {"HSE06": 0.02, "r²SCAN": 0.03, "PBEsol": 0.04}, "parts_of_PBEsol's_change_eV": {"initial_state": 0.07, "final_state": -0.03}}, {"atom": "O83", "which": "2.5 Å from the defect's centre", "place": "0.2 Å into the amorphous HfO₂ from interface 1", "bonds_angstrom": {"Si131": 1.62, "Hf19": 2.204, "Hf23": 2.218}, "bond_angles_degrees": [101, 124, 131], "iao_charge": -0.87, "O 1s shift, eV": {"HSE06": 0.29, "r²SCAN": 0.32, "PBEsol": 0.29}, "parts_of_PBEsol's_shift_eV": {"initial_state": -0.33, "final_state": 0.62}, "change_eV": {"HSE06": -2.0, "r²SCAN": -2.0, "PBEsol": -1.89}, "parts_of_PBEsol's_change_eV": {"initial_state": -1.28, "final_state": -0.61}}], "near_atoms_angstrom": {"F226": [0.0, 0.0, 0.0], "Hf19": [1.07, 1.79, 0.16], "Hf8": [-1.3, 0.14, -1.77], "O100": [0.77, 0.95, -2.03], "O177": [0.87, -2.34, 0.12], "O83": [-0.73, 1.97, 1.41], "O91": [-2.05, -1.41, -0.56], "Hf25": [1.77, -1.2, -1.49], "O198": [2.71, 0.32, -0.19], "O220": [-0.14, -1.53, -2.31], "O193": [-2.13, 1.74, -0.96], "Hf10": [-0.98, -3.08, -0.04], "O209": [2.0, 1.91, 1.86], "O47": [-0.02, 3.48, -0.42], "Si131": [-0.96, 1.68, 2.99], "O61": [-1.22, 0.1, 3.37], "O43": [2.39, 3.0, -0.85]}, "PBEsol's initial-state changes of the near atoms' lines, with no hole, eV": {"Hf19 4f": 0.07, "Hf8 4f": -0.2, "O100 1s": -0.4, "O177 1s": -0.37, "O83 1s": -1.28, "O91 1s": -0.53, "Hf25 4f": -0.04, "O198 1s": -0.44, "O220 1s": -0.37, "O193 1s": -0.42, "Hf10 4f": -0.5, "O209 1s": -0.1, "O47 1s": -0.5, "Si131 2p": -0.83, "O61 1s": -0.37, "O43 1s": -0.38}}], "agreement_of_the_functionals_on_the_changes": {"margin": 0.1, "all methods": {"on_each_atom's_sign": {"agree": 5, "disagree": 0, "too_close_to_tell": 1}, "on_each_pair's_order": {"agree": 15, "disagree": 0}}, "r²SCAN against HSE06": {"on_each_atom's_sign": {"agree": 5, "disagree": 0, "too_close_to_tell": 1}, "on_each_pair's_order": {"agree": 15, "disagree": 0}, "mean_difference": -0.0167, "mean_absolute_difference_as_percent_of_the_mean_size": 1.9, "mean_absolute_difference_in_changes_between_atoms_as_percent_of_their_mean_size": 1.2}, "PBEsol against HSE06": {"on_each_atom's_sign": {"agree": 5, "disagree": 0, "too_close_to_tell": 1}, "on_each_pair's_order": {"agree": 15, "disagree": 0}, "mean_difference": -0.00167, "mean_absolute_difference_as_percent_of_the_mean_size": 7.6, "mean_absolute_difference_in_changes_between_atoms_as_percent_of_their_mean_size": 7.0}}, "median minutes for one hole on 32 CPUs, with each functional starting from the last one's orbitals": {"PBEsol": 4.8, "r²SCAN": 5.0, "HSE06": 26.1}, "run_times": ["single points of the ground state in VASP, in PBEsol, then r²SCAN, then HSE06, 3 runs (225 atoms): 2,270 to 2,932 s each on 32 vCPUs (AMD EPYC).", "single points with a core hole in VASP, in PBEsol, then r²SCAN, then HSE06, 23 runs (225 atoms): 1,574 to 5,924 s each on 32 vCPUs (AMD EPYC, Intel Xeon)."]}